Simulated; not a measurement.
{"formula": "AgPtGaO4", "space_group": "Imma", "property": "surface energy and band edges", "of": {"face": "(1 0 1)", "terminations": ["Ga, with Ag at 0.72 Å beneath it as cut", "Ag, with 3 O at 0.62 Å beneath it as cut"]}, "method": {"name": "r²SCAN on a slab, with HSE06 for the band edges that are marked so", "program": "dft", "known_error": "In our tests on ten faces, ionisation energies were on average 0.4 eV off in HSE06 and 0.8 in r²SCAN, and up to 1.1 and 1.7 too low (MgO), and seven faces' affinities 0.3 and 0.4 eV off on average, and up to 0.9 and 1.2; the surface energy is untested."}, "notes": ["The band edges given are the crystal's own.", "The surface stress is rough: in our test on one face of a metal, it went from 0.8 to 1.9 N/m with the mesh and the thickness.", "The cut breaks 8.8 Ga–O (1.99 to 2.04 Å) and 5.9 Ag–O (2.27 Å) bonds per nm², for the two new faces together.", "The slab's two sides differ, so its energy and stress are their means, and any pair of numbers is in the order of the terminations.", "The slab is bare and stoichiometric. A learned potential (PET-OMat) chose its cut and starting positions, from which r²SCAN relaxed it, with its middle held. A reconstruction may have been missed.", "The values leave out spin–orbit coupling.", "The remaining notes are on the crystal's structure and ground state.", "r²SCAN puts Cu's and Ag's filled d levels too high, so such a compound's gap is typically 0.8 to 1.5 eV too narrow, and can close."], "caution": "Some of these results are doubtful; see the notes after them.", "values": {"mean_surface_energy_J_per_m2": 1.37, "ionisation_energy_eV": [5.55, 6.23], "electron_affinity_eV": [4.48, 5.16], "ionisation_energy_hse06_eV": [5.87, 6.96], "electron_affinity_hse06_eV": [3.72, 4.81], "work_function_eV": [5.37, 6.05], "mean_tensile_surface_stress_averaged_over_directions_N_per_m": 0.6, "outer_atoms_move_out_from_slab_middle_A": [{"Ga": -0.02}, {"Ag": -0.26}]}, "structure": {"cell": {"a": 6.01, "b": 6.388, "c": 8.816}, "sites": [["Ag", "4e", 0, 0.25, 0.6455], ["Pt", "4a", 0, 0, 0], ["Ga", "4c", 0.25, 0.25, 0.25], ["O", "8h", 0, 0.0474, 0.2292], ["O", "8i", 0.2114, 0.25, 0.0204]], "relaxed_in": "r²SCAN", "starting_structure": "a calculated one from the Alexandria database", "slab": {"atoms": 70, "thickness_A": 24.8, "surface_cell": {"a": 6.22, "b": 6.22, "gamma": 118.2}}}, "ground_state": {"method": "r²SCAN", "program": "dft", "energy_above_hull_meV_per_atom": 46, "magnetic_order": "none"}, "notes_on_the_results": {"notes": ["The slab has next to no gap, because its faces have states of their own or charge passes between them. Moments or a larger reconstruction could open a gap and lower the energy.", "HSE06 was run on a mesh that is coarse for a slab with no gap, so its band edges are less sure.", "HSE06 changes the step in potential across the face by 0.5 eV, far more than usual, so its band edges are less sure.", "Another cut of this face gives 1.36 J/m²."]}, "run_times": {"this_property": ["The learned potential PET-OMat, first guess at the structure, which DFT may not use (14 atoms): 9 s on 4 vCPUs (Intel Xeon).", "The learned potential PET-OMat, screening and relaxations of candidate slabs, 3 runs (at most 128 atoms): from 2.7 min (1 face) to 14 min (12 faces) on 16 vCPUs, summing to 21 min.", "r²SCAN single point, 23 runs: from 16 s (84 atoms, 4 k-points, cell with vacuum) to 17 min (140 atoms, 54 k-points, cell with vacuum) on 16 vCPUs, summing to 54 min.", "r²SCAN single point, 6 runs: from 14 s (14 atoms, 80 k-points) to 52 s (28 atoms, 48 k-points) on 4 vCPUs (Intel Xeon), summing to 3.0 min.", "r²SCAN relaxation in a fixed cell, 10 runs (cell with vacuum): from 16 s (42 atoms, 9 k-points, 5 steps) to 6.5 min (140 atoms, 24 k-points, 4 steps) on 16 vCPUs, summing to 18 min.", "r²SCAN single point with band energies, 4 runs (cell with vacuum): from 1.8 min (70 atoms, 81 k-points, bands at 13 k-points) to 8.1 min (140 atoms, 16 k-points, bands at 16 k-points) on 16 vCPUs, summing to 19 min.", "r²SCAN single point with band energies, 2 runs (14 atoms, bands at 1 k-point): 12 s (48 k-points) and 18 s (108 k-points) on 4 vCPUs (Intel Xeon).", "HSE06 single point with band energies (14 atoms, 108 k-points, bands at 6 k-points): 28 s on 16 vCPUs (AMD EPYC).", "HSE06 single point, 4 runs (cell with vacuum): from 2.2 min (84 atoms, 2 k-points) to 10 min (84 atoms, 8 k-points) on 16 vCPUs (Intel Xeon), summing to 20 min.", "Together these used 36 vCPU-hours.", "These runs were for 7 cuts of its faces together."]}}